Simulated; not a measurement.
{"reaction": "[Ti(OH)₄(H₂O)₂] + C₅H₂F₆O₂ ⇌ [Ti(C₅HF₆O₂)(OH)₃(H₂O)] + 2 H₂O", "what": "Exchange of hydroxide, oxide or water for C₅H₂F₆O₂, to give Ti(IV) with 1 × hexafluoroacetylacetonate, at a net charge of 0", "ligand": {"name": "hexafluoroacetylacetonate", "as_a_neutral_molecule": "C₅H₂F₆O₂", "SMILES_without_its_movable_protons,_and_with_its_donors_numbered": "FC(F)(F)C(=[O:1])[CH-:3]C(C(F)(F)F)=[O:2]"}, "about": "An equilibrium in water at 25 °C and infinite dilution, of the sort that decides what wet etches, cleans and polishes dissolve and keep in solution. A complex here has one central atom, and is given in its lowest form found, with whatever number of bound waters that has. Ions and ligands are crossed to fill series, so many of these species would really precipitate, polymerise or react further, or form too slowly to be seen, and none of that is considered.", "series": ["Exchange of hydroxide, oxide or water for C₅H₂F₆O₂, to give M(IV) with 1 × hexafluoroacetylacetonate, at a net charge of 0", "Exchange of hydroxide, oxide or water for L, with a charge of 0, to give Ti(IV) with 1 × L, at a net charge of 0", "Exchange of hydroxide, oxide or water for C₅H₂F₆O₂, to give Ti(IV) with n × hexafluoroacetylacetonate, at a net charge of 0", "Exchange of hydroxide, oxide or water for C₅H₂F₆O₂, to give Ti(IV) with 1 × hexafluoroacetylacetonate, at a net charge of q"], "method": {"solvent": "There are two models of the water, both inside a continuum. The fuller one gives each solute 12 explicit outer waters, beyond any that are bound to its centre. The other has no outer waters. The continuum has no hydrogen bonds, and hydrates small or highly charged ions too weakly, so without outer waters a reaction that neutralises charge is often too favourable by many powers of ten.", "structures": "The learned potential OrbMol-v2, with a cheap continuum and corrections from DFT, searched the number of bound waters, the donors, the protons' places, the shape and the conformation. The lowest forms were then relaxed in B3LYP-D4 by PySCF, in C-PCM water with SMD's radii, with def2-SVP on H to F, def2-TZVP on heavier atoms (less the main groups' f functions), and diffuse functions on N, chalcogens and halogens. They were ranked by their free energy in ωB97M-V, the main method, less 8 kJ/mol for each bound water, which is our estimate of its gain from outer waters. The lowest was given outer waters, as were any close second and any likely form with one or two more bound waters, which may last only among outer ones. The lowest of those was then taken, by that method and the potential's vibrations, or by DFT's own where those were in doubt. It's used in every method. The model with no outer waters uses the form from which that cluster was begun, which needn't be its own lowest. Except under its clusters, a species is described below as it is with no outer waters.", "outer_waters": "The learned potential searched about 250 arrangements of the outer waters on that form, and B3LYP-D4 relaxed the whole of the likeliest cluster in which the solute keeps its protons and ligands. Its vibrations are from one-sided differences of DFT's forces, less the potential's estimate of their anharmonic error. A solute X has the chemical potential of X(H₂O)₁₂, less that of (H₂O)₁₂ at a twelfth of the liquid's concentration. One minimum so stands for the liquid's many arrangements. Bound waters may come off as it relaxes, which leaves more than 12 outer ones, and those further ones are subtracted at water's own chemical potential. The solute's conformation isn't searched again among the waters, so it may keep an inner hydrogen bond that they would really open. A free ligand, or an ion with only water's ligands, usually has the mean of two or three independent searches. Any CCSD(T) value with outer waters is ωB97M-V's, plus what CCSD(T) changes in the reaction without them, in which each proton is for this counted as H₃O⁺ less H₂O. There is none if a species has another form among the waters.", "free_energies": "All methods share the terms for nuclear motion: a rigid rotor with B3LYP-D4's unscaled harmonic vibrations, from differences of its forces, with Grimme's free-rotor entropy for modes under about 100 cm⁻¹. Small imaginary wavenumbers, which waters' nearly free turns often give, count as real. The terms include the spin's multiplicity and the symmetry number, which for a complex and its clusters is that of its donors on the nearest ideal polyhedron, halved if it's chiral and its ligand isn't. A linear complex has the whole molecule's, if that is larger. Other forms, conformers and orbital degeneracy aren't counted. Solutes are at 1 mol/L, and water is the pure liquid.", "stand_ins": "So it searched again, with a closed-shell element standing in for the centre, for the outer waters of [Ti(OH)₄(H₂O)₂], and for the outer waters of [Ti(C₅HF₆O₂)(OH)₃(H₂O)]. DFT relaxed both results with the real element, and the second was taken if it was clearly lower or a new form.", "open_forms": "Where one of the free ligand's lowest forms was closed by a hydrogen bond from an acidic OH, its open conformers were searched too, and the lowest was also given outer waters, unless it lay far higher.", "energies": "Final energies are single points by PySCF, in the def2-TZVPD basis with density fitting, in SMD's continuum of water at 25 °C, with SMD18's radii for Br and I and at least 2 Å for each metal. Elements past Kr have def2's scalar-relativistic core potentials, and there is no other relativity, no spin–orbit coupling and no counterpoise correction. The second continuum is C-PCM, with 1.2 times the van der Waals radii (1.32 Å for H, and at least 2.4 Å for metals) and no surface tensions. The values in a vacuum are on the same structures. There most ions with two or more negative charges don't bind their last electrons, which only the basis holds in.", "water": "With outer waters, a water molecule's chemical potential is the step from (H₂O)₁₂ to (H₂O)₁₃, by the means of about 16 searches of each. Without them, it's that of one molecule in the continuum, at 55.34 mol/L.", "properties": "Charges, spins and Wiberg's bond orders are of ωB97M-V's orbitals in SMD, in intrinsic atomic orbitals that are built on the free atoms' Hartree–Fock orbitals. The frontier levels are that calculation's too, where the lowest empty one is often a diffuse state, and the dipole is about the centre of mass.", "tests": "Of 464 species that were searched again with twice the starts, 13 came out over 14 kJ/mol lower with outer waters, which is 2.5 powers of ten in a constant, and 13 as much higher. The largest fall was 25 kJ/mol. Of 925 searches of outer waters on ions that had several, 1 ended over 25 kJ/mol above their middle one, or the lower of two. Such a stray is left out, but wouldn't be noticed in a complex with a ligand, which nearly always has only one. In 189 reactions with no outer waters, ωB97M-V/def2-QZVPPD was 2.9 kJ/mol from the main method on average (4.2% of their free energies' mean size). In 189 reactions with no outer waters, ωB97M-V by Psi4 was 0.9 kJ/mol from the main method on average (1.3% of their free energies' mean size).", "runs": "The runs below include those on rival forms, whose warnings needn't apply to the forms that are used."}, "results": [{"model": "with 12 outer waters", "equation": "[Ti(OH)₄(H₂O)₂] + C₅H₂F₆O₂ ⇌ [Ti(C₅HF₆O₂)(OH)₃(H₂O)] + 2 H₂O", "known_error": "We found too few measured constants of this sort to check it. As a rough guide, this is the check of our binding constants. Against 553 binding constants that were measured, or follow from measured constants, ωB97M-V's values with 12 outer waters were 2.5 powers of ten off on average (50% of their mean size), with a mean error of +1.8.", "scatter": "Independent searches of one solute's outer waters scatter by about 6 kJ/mol, which here is a standard deviation of about 1.4 in the value.", "log₁₀ K of exchange": {"ωB97M-V": 14.3, "PBE0-D3(BJ)": 14.9, "r²SCAN-D4": 14.5}, "agreement": "The 3 methods agree in sign, and span 0.6, or 4% of ωB97M-V's value. They share the structures and the model of the water, whose errors aren't in that spread."}, {"model": "with no outer waters", "equation": "[Ti(OH)₄(H₂O)₂] + C₅H₂F₆O₂ ⇌ [Ti(C₅HF₆O₂)(OH)₃(H₂O)] + 2 H₂O", "known_error": "We found too few measured constants of this sort to check it. As a rough guide, this is the check of our binding constants. Against 553 binding constants that were measured, or follow from measured constants, ωB97M-V's values with no outer waters were 9.3 powers of ten off on average (185% of their mean size), with a mean error of +9.3.", "log₁₀ K of exchange": {"ωB97M-V": 11.2, "PBE0-D3(BJ)": 11.3, "r²SCAN-D4": 11.1, "LC-ωPBE-D3(BJ)": 11.6}, "agreement": "The 4 methods agree in sign, and span 0.5, or 4% of ωB97M-V's value. They share the structures and the model of the water, whose errors aren't in that spread.", "in_another_continuum": {"ωB97M-V in C-PCM": 11.3}}], "free_energy's_parts_kJ_per_mol": {"ωB97M-V energy in a vacuum": -62.3, "ωB97M-V SMD solvation": 7.5, "B3LYP-D4 nuclear motion, with spin and symmetry": -9.1, "total with no outer waters": -63.9, "ωB97M-V change to the model with outer waters": -17.5, "total with 12 outer waters": -81.4}, "species": [{"species": "[Ti(OH)₄(H₂O)₂]", "spin": "singlet", "coordination_number": 6, "shape": "distorted octahedral", "opposite_each_other": ["H₂O and OH", "H₂O and OH", "OH and OH"], "bonds_to_the_centre": [{"donor": "OH", "B3LYP-D4_lengths_Å": [1.843, 1.851, 1.873, 1.9], "ωB97M-V_bond_orders": [0.96, 0.92, 0.86, 0.77]}, {"donor": "H₂O", "B3LYP-D4_lengths_Å": [2.32, 2.424], "ωB97M-V_bond_orders": [0.22, 0.17]}], "ωB97M-V_charges_e": {"Ti": 1.49, "OH, on average": -0.43, "H₂O, on average": 0.12}, "most_positive_proton": {"on": "O", "ωB97M-V_charge_e": 0.427, "B3LYP-D4_bond_length_Å": 0.97}, "ωB97M-V_levels_eV": {"highest filled": -10.737, "lowest empty": 0.595}, "ωB97M-V_dipole_D": 10.85, "ωB97M-V_SMD_solvation_energy_kJ_per_mol": -156.3, "B3LYP-D4_zero_point_energy_kJ_per_mol": 260.5, "symmetry_number": 2, "searched": {"relaxations by the learned potential": 264, "constitutions ranked by DFT": 17, "forms that DFT began to relax": 7}, "other_forms": [{"form": "[Ti(OH)₄]", "spin": "singlet", "shape": "tetrahedral", "donors": {"OH": 4}, "free_energy_above_it_with_no_outer_waters_kJ_per_mol": {"ωB97M-V": -23.2, "PBE0-D3(BJ)": -31.7, "r²SCAN-D4": -17.3, "LC-ωPBE-D3(BJ)": -33.4}}, {"form": "[Ti(OH)₄(H₂O)]", "spin": "singlet", "shape": "trigonal bipyramidal", "donors": {"OH": 4, "H₂O": 1}, "free_energy_above_it_with_no_outer_waters_kJ_per_mol": {"ωB97M-V": -15.1, "PBE0-D3(BJ)": -18.9, "r²SCAN-D4": -11.7, "LC-ωPBE-D3(BJ)": -19.8}}], "forms_compared_with_outer_waters": {"about": "Each is from its own search, and as DFT left it. Their free energies are by ωB97M-V and the learned potential's vibrations, and are unsure by about 10 kJ/mol. ", "forms": [{"form": "[Ti(OH)₄(H₂O)₂]", "spin": "singlet", "shape": "octahedral", "donors": {"OH": 4, "H₂O": 2}, "free_energy_kJ_per_mol": 0}, {"form": "[Ti(OH)₄(H₂O)]", "spin": "singlet", "shape": "trigonal bipyramidal", "donors": {"OH": 4, "H₂O": 1}, "free_energy_kJ_per_mol": 0}, {"form": "[Ti(OH)₄]", "spin": "singlet", "shape": "tetrahedral", "donors": {"OH": 4}, "free_energy_kJ_per_mol": 4}]}, "its_clusters_with_outer_waters": [{"hydrogen_bonds_given_to_the_outer_waters": 8, "hydrogen_bonds_taken_from_them": 6, "ωB97M-V_charge_on_them_e": 0.03, "B3LYP-D4_bonds_to_the_centre_Å": {"OH": [1.845, 1.846, 1.859, 1.969], "H₂O": [2.232, 2.536]}, "ωB97M-V_chemical_potential_less_that_with_no_outer_waters_kJ_per_mol": 7.1}, {"hydrogen_bonds_given_to_the_outer_waters": 6, "hydrogen_bonds_taken_from_them": 6, "ωB97M-V_charge_on_them_e": 0.01, "B3LYP-D4_bonds_to_the_centre_Å": {"OH": [1.823, 1.834, 1.872, 1.958], "H₂O": [2.372, 2.415]}, "ωB97M-V_chemical_potential_less_that_with_no_outer_waters_kJ_per_mol": -1.8}]}, {"species": "C₅H₂F₆O₂", "spin": "singlet", "the_ligands'_movable_protons_are_on": {"carbonyl O": 1}, "conformation": "closed by a hydrogen bond from an acidic OH to another of its oxygens", "most_positive_proton": {"on": "O", "ωB97M-V_charge_e": 0.419, "B3LYP-D4_bond_length_Å": 0.996}, "ωB97M-V_most_negative_donor's_charge_e": -0.49, "ωB97M-V_levels_eV": {"highest filled": -10.153, "lowest empty": -0.49}, "ωB97M-V_dipole_D": 1.08, "ωB97M-V_SMD_solvation_energy_kJ_per_mol": -0.7, "B3LYP-D4_zero_point_energy_kJ_per_mol": 199.4, "symmetry_number": 1, "searched": {"relaxations by the learned potential": 352, "constitutions ranked by DFT": 4, "forms that DFT began to relax": 9}, "other_forms": [{"form": "C₅H₂F₆O₂", "spin": "singlet", "the_ligands'_movable_protons_are_on": {"C": 1}, "free_energy_above_it_with_no_outer_waters_kJ_per_mol": {"ωB97M-V": 6.2, "PBE0-D3(BJ)": 18.6, "r²SCAN-D4": 24.6, "LC-ωPBE-D3(BJ)": 0.3}}], "forms_compared_with_outer_waters": {"about": "Each is from its own search, and as DFT left it. Their free energies are by ωB97M-V and the learned potential's vibrations, and are unsure by about 10 kJ/mol. ", "forms": [{"form": "C₅H₂F₆O₂", "spin": "singlet", "the_ligands'_movable_protons_are_on": {"carbonyl O": 1}, "conformation": "closed by a hydrogen bond from an acidic OH to another of its oxygens", "free_energy_kJ_per_mol": 0}, {"form": "C₅H₂F₆O₂", "spin": "singlet", "the_ligands'_movable_protons_are_on": {"C": 1}, "free_energy_kJ_per_mol": 5}]}, "its_clusters_with_outer_waters": [{"hydrogen_bonds_given_to_the_outer_waters": 0, "hydrogen_bonds_taken_from_them": 2, "ωB97M-V_charge_on_them_e": -0.06, "ωB97M-V_chemical_potential_less_that_with_no_outer_waters_kJ_per_mol": 34.6}, {"hydrogen_bonds_given_to_the_outer_waters": 0, "hydrogen_bonds_taken_from_them": 1, "ωB97M-V_charge_on_them_e": -0.03, "ωB97M-V_chemical_potential_less_that_with_no_outer_waters_kJ_per_mol": 24.2}, {"hydrogen_bonds_given_to_the_outer_waters": 0, "hydrogen_bonds_taken_from_them": 2, "ωB97M-V_charge_on_them_e": -0.04, "ωB97M-V_chemical_potential_less_that_with_no_outer_waters_kJ_per_mol": 29.5}]}, {"species": "[Ti(C₅HF₆O₂)(OH)₃(H₂O)]", "spin": "singlet", "coordination_number": 6, "shape": "distorted octahedral", "opposite_each_other": ["H₂O and OH", "OH and carbonyl O of C₅HF₆O₂", "OH and carbonyl O of C₅HF₆O₂"], "bonds_to_the_centre": [{"donor": "carbonyl O of C₅HF₆O₂", "B3LYP-D4_lengths_Å": [2.098, 2.138], "ωB97M-V_bond_orders": [0.36, 0.32]}, {"donor": "OH", "B3LYP-D4_lengths_Å": [1.827, 1.827, 1.832], "ωB97M-V_bond_orders": [1.0, 1.0, 0.98]}, {"donor": "H₂O", "B3LYP-D4_lengths_Å": [2.264], "ωB97M-V_bond_orders": [0.23]}], "ωB97M-V_charges_e": {"Ti": 1.47, "C₅HF₆O₂": -0.54, "OH, on average": -0.36, "H₂O": 0.14}, "most_positive_proton": {"on": "O", "ωB97M-V_charge_e": 0.434, "B3LYP-D4_bond_length_Å": 0.971}, "ωB97M-V_levels_eV": {"highest filled": -9.735, "lowest empty": -0.642}, "ωB97M-V_dipole_D": 6.65, "ωB97M-V_SMD_solvation_energy_kJ_per_mol": -87.8, "B3LYP-D4_zero_point_energy_kJ_per_mol": 335.9, "symmetry_number": 1, "searched": {"relaxations by the learned potential": 220, "constitutions ranked by DFT": 27, "forms that DFT began to relax": 9}, "other_forms": [{"form": "[TiO(C₅HF₆O₂)(OH)(H₂O)]", "spin": "singlet", "shape": "square pyramidal", "donors": {"carbonyl O of C₅HF₆O₂": 2, "O": 1, "H₂O": 1, "OH": 1}, "free_energy_above_it_with_no_outer_waters_kJ_per_mol": {"ωB97M-V": 18.4, "PBE0-D3(BJ)": 15.4, "r²SCAN-D4": 25.0, "LC-ωPBE-D3(BJ)": 9.4}}], "B3LYP-D4_harmonic_wavenumbers_cm⁻¹": "14i 24 34 44 60 92 95 102 110 127 144 152 177 190 199 218 220 247 253 255 257 278 287 302 328 345 367 415 464 470 489 511 520 527 545 581 583 593 650 665 679 682 742 745 776 819 830 971 1102 1106 1108 1146 1169 1180 1247 1372 1485 1580 1588 1690 3269 3746 3787 3788 3794 3825", "B3LYP-D4_atoms_Å": "Ti 0.000 0.000 0.000; F -4.430 0.764 1.738; C -4.200 1.404 0.578; F -5.345 1.416 -0.117; F -3.886 2.678 0.875; C -3.034 0.731 -0.180; O -1.957 0.728 0.462; C -3.263 0.201 -1.456; C -2.211 -0.407 -2.142; C -2.461 -1.004 -3.543; F -2.248 -2.334 -3.521; F -3.706 -0.798 -3.992; F -1.608 -0.475 -4.437; O -1.023 -0.549 -1.747; H -4.248 0.263 -1.907; O 0.329 0.242 1.786; O 1.436 -1.015 -0.495; O -1.039 -1.915 0.615; O 0.494 1.604 -0.721; H -0.592 -2.401 1.327; H 0.448 2.447 -0.242; H 1.463 -1.985 -0.458; H -1.188 -2.563 -0.093; H -0.328 0.639 2.380", "its_clusters_with_outer_waters": [{"hydrogen_bonds_given_to_the_outer_waters": 5, "hydrogen_bonds_taken_from_them": 5, "ωB97M-V_charge_on_them_e": 0.13, "B3LYP-D4_bonds_to_the_centre_Å": {"carbonyl O of C₅HF₆O₂": [2.13, 2.141], "OH": [1.826, 1.843, 1.854], "H₂O": [2.141]}, "ωB97M-V_chemical_potential_less_that_with_no_outer_waters_kJ_per_mol": -3.5}], "the_first_cluster's_B3LYP-D4_atoms_Å": "Ti 0.000 0.000 0.000; F -4.221 1.292 1.812; C -3.892 2.044 0.744; F -5.019 2.302 0.067; F -3.416 3.213 1.208; C -2.819 1.324 -0.101; O -1.755 1.105 0.529; C -3.107 0.996 -1.431; C -2.134 0.388 -2.231; C -2.465 0.059 -3.703; F -2.451 -1.275 -3.889; F -3.665 0.510 -4.093; F -1.541 0.589 -4.523; O -0.973 0.048 -1.894; H -4.078 1.242 -1.851; O 0.462 0.026 1.784; O 1.196 -1.288 -0.589; O -1.458 -1.547 0.258; O 0.817 1.538 -0.548; H -1.987 -1.651 1.093; H 1.677 1.852 -0.143; H 1.277 -2.096 -0.022; H -1.281 -2.453 -0.106; H 0.673 0.890 2.235; O -0.349 4.332 1.965; H -0.453 4.221 0.985; H 0.045 5.210 2.079; O 0.515 -2.745 -2.835; H 0.835 -2.132 -2.131; H 1.304 -3.225 -3.128; O -0.068 -2.248 3.190; H 0.117 -1.362 2.790; H 0.342 -2.232 4.068; O -0.819 -3.978 -0.738; H -0.073 -4.043 -0.100; H -0.395 -3.674 -1.576; O 3.833 -0.374 0.102; H 2.984 -0.643 -0.309; H 3.720 -0.677 1.032; O -2.460 -6.183 -0.955; H -1.835 -5.423 -0.884; H -1.890 -6.960 -1.057; O 3.090 2.258 0.661; H 2.661 2.256 1.543; H 3.463 1.353 0.535; O 1.280 2.351 2.824; H 0.688 3.105 2.554; H 1.395 2.428 3.783; O 1.199 -3.516 1.077; H 0.810 -3.171 1.916; H 1.999 -4.002 1.327; O -2.718 -1.891 2.611; H -3.251 -2.701 2.633; H -1.855 -2.135 3.021; O -0.629 3.835 -0.715; H -0.116 2.987 -0.734; H -0.126 4.444 -1.275; O 3.005 -0.957 2.684; H 2.898 -1.903 2.868; H 2.119 -0.668 2.375"}], "run_times": ["a search by a learned potential (OrbMol-v2, with a cheap continuum), with single points by B3LYP-D4 in C-PCM water in PySCF, 3 runs (3 to 18 atoms): 18 to 164 s each on 8 vCPUs (AMD EPYC).", "relaxation of the likeliest forms by B3LYP-D4 in C-PCM water, in PySCF, 4 runs (15 atoms): 50 to 309 s each on 8 vCPUs (AMD EPYC, Intel Xeon).", "a search by a learned potential (OrbMol-v2, with a cheap continuum), with single points and forces by B3LYP-D4 in C-PCM water in PySCF, 2 runs (15 to 18 atoms): 146 to 154 s each on 8 vCPUs (AMD EPYC, Intel Xeon).", "relaxation of the likeliest forms by B3LYP-D4 in C-PCM water, in PySCF (3 atoms): 17 s on 4 vCPUs (AMD EPYC).", "vibrations by B3LYP-D4 in C-PCM water, in PySCF, 3 runs (3 to 12 atoms): 5 to 366 s each on 4 vCPUs (AMD EPYC).", "def2-TZVPD single points in PySCF, in four functionals in SMD water, and in ωB97M-V also in C-PCM and a vacuum, 11 runs (3 to 15 atoms): 11 to 678 s each on 4 vCPUs (AMD EPYC, Intel Xeon).", "vibrations by B3LYP-D4 in C-PCM water, in PySCF, 5 runs (15 to 24 atoms): 216 to 1,447 s each on 16 vCPUs (AMD EPYC, Intel Xeon).", "a search for forms with more bound waters by a learned potential (OrbMol-v2, with a cheap continuum), with single points by B3LYP-D4 in C-PCM water in PySCF, 2 runs (18 to 27 atoms): 66 to 132 s each on 8 vCPUs (AMD EPYC, Intel Xeon).", "a search of outer waters by a learned potential (OrbMol-v2, with a cheap continuum), 15 runs (45 to 60 atoms): 400 to 2,007 s each on 32 vCPUs (AMD EPYC, Intel Xeon).", "relaxation with outer waters by B3LYP-D4 in C-PCM water, in PySCF, 22 runs (45 to 51 atoms): 397 to 2,836 s each on 16 vCPUs (AMD EPYC, Intel Xeon).", "a search of outer waters by a learned potential (OrbMol-v2, with a cheap continuum), with a closed-shell stand-in for the centre, 9 runs (45 to 60 atoms): 612 to 1,769 s each on 32 vCPUs (AMD EPYC, Intel Xeon).", "def2-TZVPD single points in PySCF, in three functionals in SMD water, 8 runs (45 to 51 atoms): 791 to 1,201 s each on 16 vCPUs (AMD EPYC).", "vibrations with outer waters by B3LYP-D4 in C-PCM water, in PySCF, 14 runs (51 to 60 atoms): 1,307 to 4,255 s each on 32 vCPUs (AMD EPYC, Intel Xeon).", "def2-TZVPD single points in PySCF, in three functionals in SMD water, 6 runs (51 atoms): 689 to 1,604 s each on 32 vCPUs (AMD EPYC, Intel Xeon).", "a search by a learned potential (OrbMol-v2, with a cheap continuum), with single points and forces by B3LYP-D4 in C-PCM water in PySCF (30 atoms): 861 s on 16 vCPUs (AMD EPYC).", "relaxation of the likeliest forms by B3LYP-D4 in C-PCM water, in PySCF (27 atoms): 1,814 s on 16 vCPUs (AMD EPYC).", "def2-TZVPD single points in PySCF, in four functionals in SMD water, and in ωB97M-V also in C-PCM and a vacuum, 4 runs (21 to 27 atoms): 964 to 1,490 s each on 8 vCPUs (AMD EPYC).", "relaxation with outer waters by B3LYP-D4 in C-PCM water, in PySCF, 2 runs (60 atoms): 1,194 to 1,473 s each on 32 vCPUs (AMD EPYC).", "def2-TZVPD single points in PySCF, in three functionals in SMD water (60 atoms): 1,616 s on 60 vCPUs (AMD EPYC)."]}